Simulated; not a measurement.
{"formula": "Li5Ni5Co2O12", "space_group": "C2", "property": "a calculation that gave no result", "of": {"calculation": "magnetocrystalline anisotropy", "settings": {"functional": "r2SCAN", "self-consistent": false}}, "method": {"name": "magnetocrystalline anisotropy, for the crystal as relaxed in r²SCAN+U (U = 2.4 eV on Ni and 2.3 eV on Co)", "program": "dft"}, "notes": ["The remaining notes are on the crystal's structure and ground state.", "In our tests on oxides, the gap in r²SCAN with a U missed measured ones by 0.5 eV on average, and was about as often too wide as too narrow.", "r²SCAN+U can choose the wrong magnetic order, or give one to a crystal that really has none."], "structure": {"cell": {"a": 4.986, "b": 8.58, "c": 9.541, "beta": 99.63}, "sites": [["Li", "2a", 0, 0, 0], ["Li", "4c", 0.2439, 0.1689, 0.2485], ["Li", "4c", 0.2462, 1.0001, 0.7518], ["Ni", "2a", 0, 0.6622, 0], ["Ni", "2b", 0, 0.1697, 0.5], ["Ni", "2b", 0, 0.5082, 0.5], ["Ni", "4c", 0.2459, 0.8373, 0.2471], ["Co", "2a", 0, 0.3312, 0], ["Co", "2b", 0, 0.8397, 0.5], ["O", "4c", 0.1083, 0.4905, 0.8851], ["O", "4c", 0.1185, 0.9934, 0.3778], ["O", "4c", 0.1161, 0.6789, 0.3834], ["O", "4c", 0.132, 0.3456, 0.3873], ["O", "4c", 0.1372, 0.8209, 0.8873], ["O", "4c", 0.1203, 0.183, 0.8782]], "relaxed_in": "r²SCAN+U (U = 2.4 eV on Ni and 2.3 eV on Co)", "starting_structure": "a calculated one from the Materials Project"}, "ground_state": {"method": "r²SCAN+U", "program": "dft", "energy_above_hull_meV_per_atom": 42, "magnetic_order": "ferromagnetic"}, "notes_on_the_results": {"notes": ["The anisotropy is not settled, since the spins' response to spin–orbit coupling comes out unstable. An unstable response may be the method's fault, or the calculated collinear order may be no minimum.", "The remaining notes are on the crystal's structure and ground state.", "The search of magnetic orders also led to another form, with space group C2 and 8.31 Å³ per atom, which is 10 meV per atom lower, and which the energy above the hull doesn't count."]}, "run_times": {"this_calculation": ["r²SCAN single point with force-theorem magnetic anisotropy, stopped by an error, 3 runs (24 atoms, 256 k-points, spin-polarised): 6.0 to 28 min each on 16 vCPUs (Intel Xeon), summing to 51 min."]}}